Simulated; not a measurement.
{"formula": "PSe", "space_group": "P2_1/c", "property": "band gap", "method": {"name": "HSE06, without phonons or spin–orbit coupling, but for the values that name the coupling", "program": "dft", "known_error": "In our tests on 150 semiconductors to which it gave 1 to 4 eV, HSE06 missed the measured gap by 0.3 eV on average, and was up to about 1 eV too narrow in ionic ones."}, "notes": ["HSE06's band edges were sought on its k-mesh, at points where the ground state's bands lie at or near their edges, and where its own levels pointed to a narrower gap. So a place that symmetry doesn't fix is usually taken from those bands, and is only rough.", "Coordinates of k are in the reciprocal axes of the conventional cell."], "caution": "The crystal's structure or ground state is in some doubt; see the notes after the results.", "structure": {"cell": {"a": 11.145, "b": 7.328, "c": 11.443, "beta": 115.52}, "sites": [["P", "4e", 0.17, 0.1941, 0.2413], ["P", "4e", 0.1747, 0.6295, 0.3061], ["P", "4e", 0.2648, 0.0062, 0.1565], ["P", "4e", 0.3271, 0.6922, 0.9467], ["Se", "4e", 0.1059, 0.7141, 0.6149], ["Se", "4e", 0.1945, 0.0521, 0.428], ["Se", "4e", 0.3274, 0.0801, 0.8069], ["Se", "4e", 0.4393, 0.6078, 0.8308]], "relaxed_in": "r²SCAN+rVV10", "starting_structure": "a calculated one from the Materials Project"}, "values": {"band_gap_eV": 2.91, "gap_type": "indirect", "valence_top_at": "near k = (0.25, 0.33, −0.5)", "conduction_bottom_at": "near k = (0.33, 0.29, 0.1)", "least_direct_gap_eV": 2.97, "least_direct_gap_at": "near k = (0.25, 0.28, 0.33)", "band_gap_with_spin_orbit_eV": 2.88}, "ground_state": {"method": "r²SCAN+rVV10", "program": "dft", "energy_above_hull_meV_per_atom": 0, "band_gap_eV": 2.3, "magnetic_order": "none"}, "notes_on_the_results": {"notes": ["At their nearest, the two edges' k-points lie 0.23 Å⁻¹ apart.", "The gap with spin–orbit coupling is HSE06's, less the 0.03 eV that the coupling takes from the gap in r²SCAN on this structure.", "The remaining notes are on the crystal's structure and ground state.", "Learned potentials relaxed some other structures of this formula and put them higher, and DFT didn't calculate them, so one may still be lower."]}, "run_times": {"this_property": ["HSE06 single point with band energies (32 atoms, 12 k-points, bands at 3 k-points): 45 s on 32 vCPUs (AMD EPYC).", "r²SCAN single point (32 atoms, 12 k-points): 26 s on 4 vCPUs (AMD EPYC).", "r²SCAN single point (32 atoms, 48 k-points): 16 s on 16 vCPUs (AMD EPYC).", "r²SCAN single point with band energies, 3 runs (32 atoms, 12 k-points): from 27 s (bands at 41 k-points) to 41 s (bands at 61 k-points) on 16 vCPUs (AMD EPYC), summing to 1.7 min.", "r²SCAN+SOC single point with band energies (32 atoms, 12 k-points, with a search for the band edges over many further k-points): 88 s on 16 vCPUs (AMD EPYC).", "Together these used 81 vCPU-minutes.", "Of these, the runs added for a study of the band edges with spin–orbit coupling (methods run: r²SCAN, r²SCAN+SOC) used 57 vCPU-minutes.", "A calculation may also rest on runs that weren't added for it."]}}